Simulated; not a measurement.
{"formula": "ScHf3Zr3N8", "space_group": "R-3m", "property": "relaxed structure and formation energy", "method": {"name": "r²SCAN", "program": "dft", "known_error": "On compounds other than oxides and halides in our tests, it missed measured formation enthalpies by 0.06 eV per atom and volumes by 1.6% on average. Its competing phases and elements may have used any of our builds. Put on one zero, their energies agreed within 0.13 meV per atom in nine of ten, but about one magnetic run in fifty ended in another state."}, "notes": ["A learned potential took the relaxation's first steps, and DFT finished it. No distortion of lower symmetry was looked for, except any that an order of spins or orbitals brings, so the crystal may be unstable against one.", "The values with spin–orbit coupling rest on a further run, with no atom moved. All the others leave it out.", "The hull is built from a list of measured and predicted phases of these elements, in the same method. Most of those were relaxed by a learned potential and then loosely by DFT, which in a few left the potential's cell as it was.", "In our tests the cohesive energies of 22 transition metals missed by 0.4 eV per atom on average, and a compound carries its elements' errors in proportion.", "The states at the Fermi level are averaged over about 0.1 eV.", "A label such as N1 counts that element's sites, in the structure's order.", "The formation energy is relative to hcp Sc (ferromagnetic in r²SCAN, unlike the real metal; the moments lower that metal by about 40 meV per Sc atom), hcp Hf, ω-Zr (lower in r²SCAN than its usual form) and N₂ molecules.", "Our list of phases has no other structure of this formula, so none was compared."], "values": {"formation_energy_eV_per_atom": -1.915, "energy_above_hull_meV_per_atom": 41, "cohesive_energy_eV_per_atom": 7.15, "band_gap_eV": 0.0, "states_at_fermi_level_per_eV_per_atom": 0.13, "unenhanced_sommerfeld_coefficient_mJ_per_K2_per_mol_of_atoms": 0.3, "density_g_per_cm3": 8.73, "volume_Å3_per_atom": 12.25, "magnetic_order": "none", "formation_energy_with_spin_orbit_eV_per_atom": -1.913, "band_gap_with_spin_orbit_eV": 0.0, "states_at_fermi_level_with_spin_orbit_per_eV_per_atom": 0.13, "dimensions_of_bonding": 3, "is_polar": false, "nearest_neighbours_Å": {"Sc–N": 2.18, "Hf–N": 2.24, "Zr–N": 2.27}, "neighbours": {"Sc": "6 N at 2.18 Å, 6 Hf at 3.19 Å and 6 Zr at 3.20 Å [ScN₆ octahedron]", "Hf": "6 N at 2.24 Å, 2 Sc at 3.19 Å, 4 Hf at 3.19 Å and 4 Zr at 3.20 Å [HfN₆ octahedron, angles 86 to 94°]", "Zr": "6 N (4 at 2.27 and 2 at 2.28 Å), 4 Zr at 3.19 Å, 4 Hf at 3.20 Å and 2 Sc at 3.20 Å [ZrN₆ octahedron, angles 86 to 94°]", "N1": "3 Hf at 2.24 Å and 3 Zr at 2.28 Å", "N2": "1 Sc at 2.18 Å, 2 Hf at 2.24 Å and 2 Zr at 2.27 Å"}, "lowest_mixture_of_other_formulas": [{"formula": "Hf3N4", "space_group": "Pnma", "share_of_atoms": 0.467, "formation_energy_eV_per_atom": -1.873, "structure_is_from": "the Materials Project"}, {"formula": "ZrN", "space_group": "P6_3/mmc", "share_of_atoms": 0.267, "formation_energy_eV_per_atom": -1.953, "structure_is_from": "our own calculations"}, {"formula": "ScZrN2", "space_group": "P4/mmm", "share_of_atoms": 0.267, "formation_energy_eV_per_atom": -2.106, "structure_is_from": "OQMD"}], "energy_above_that_mixture_meV_per_atom": 41}, "structure": {"cell": {"a": 6.373, "c": 15.675}, "sites": [["Sc", "3a", 0, 0, 0], ["Hf", "9e", 0.5, 0, 0], ["Zr", "9d", 0.5, 0, 0.5], ["N", "6c", 0, 0, 0.2521], ["N", "18h", 0.1623, 0.8377, 0.0793]], "relaxed_in": "r²SCAN", "before_relaxation": {"source": "a calculated one from the Alexandria database", "space_group": "R-3m", "cell": {"a": 6.402, "c": 15.755}, "sites": [["Sc", "3a", 0, 0, 0], ["Hf", "9e", 0.5, 0, 0], ["Zr", "9d", 0.5, 0, 0.5], ["N", "6c", 0, 0, 0.2528], ["N", "18h", 0.163, 0.837, 0.079]]}}, "notes_on_the_results": {"notes": ["Through its 6 N, Sc shares edges with 6 Hf and 6 Zr. Through its 6 N, Hf shares edges with 2 Sc, 4 Hf and 4 Zr, and corners with 6 Zr. Through its 6 N, Zr shares edges with 2 Sc, 4 Hf and 4 Zr, and corners with 6 Hf.", "The ZrN in the mixture lies 16 meV per atom below a measured form, which is in space group Fm-3m (COD 1538058).", "No lower state came from starting with parallel spins."]}, "run_times": {"relaxation_and_ground_state": ["The learned potential PET-MAD, first guess at the structure, which DFT may not use (15 atoms): 11 s on 4 vCPUs (AMD EPYC).", "r²SCAN single point, 5 runs (15 atoms): from 11 s (6×6×6 k-mesh, light settings) to 23 s (8×8×8 k-mesh) on 4 vCPUs (AMD EPYC), summing to 82 s.", "r²SCAN relaxation (15 atoms, 6×6×6 k-mesh, 5 steps): 10 s on 16 vCPUs (AMD EPYC).", "r²SCAN single point with band energies (15 atoms, 6×6×6 k-mesh, bands at 162 k-points): 14 s on 16 vCPUs (AMD EPYC).", "r²SCAN single point with density of states (15 atoms, 5×5×5 k-mesh, 10×10×10 k-mesh for the density of states): 13 s on 16 vCPUs (AMD EPYC).", "r²SCAN+SOC single point with density of states (15 atoms, 5×5×5 k-mesh, 10×10×10 k-mesh for the density of states): 29 s on 16 vCPUs (AMD EPYC).", "Together these used 24 vCPU-minutes."]}}